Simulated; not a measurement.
{"formula": "ZrSiO4", "space_group": "I4_1/amd", "property": "a dopant's or impurity's charge states, levels and formation energy", "of": {"defect": "Be on Zr's site"}, "series": ["Guests on Zr's site in ZrSiO4 (I4_1/amd)", "Be on Zr's site in different crystals"], "results": {"r²SCAN": {"method": {"name": "r²SCAN supercell at one k-point, searched from several starting structures in PBEsol, corrected for its size, and set against HSE06's band edges, with the energies of the states that are stable or nearly so from a larger supercell of 252 atoms", "program": "VASP 6.6.1 for the supercells and the alignment of the band edges, and our DFT code for the host's permittivities, gap in HSE06 and competing phases, with our own scripts for the search, the relaxations and the size correction", "known_error": "As it's run here, against 16 measured levels of s and p elements on a site (12 in Si or Ge), this method was 0.09 eV off on average, or 7% of the gap (34% at worst), where guessing mid-gap is 31% off. That passed our mark. It gave no value for 2 more. The tests of the method as it's run here weren't blind: the calculation, and our rules for which values count, were refined after results on those cases had been seen, though nothing was fitted to them. Localised holes have come out as much as 0.8 eV too deep, which for Zn in Ga₂O₃ was 108% of the measured depth. Formation energies were checked only for 8 interstitial 3d metals in Si, and were 0.43 eV (16%) from measured ones on average, and mostly too low.", "formation_energies": "They are VASP's, all lowered by 0.02 eV, which is our DFT code's difference from it on single points at a charge of −2, each with its own elements. That is because VASP's PAW files here are lighter."}, "values": {"host_band_gap_in_HSE06_eV": 6.45, "stable_charges": [2, -1, -2], "further_charges_may_be_stable": true, "transition_levels": [{"charges": "+2/-1", "above_valence_band_eV": null, "below_conduction_band_eV": null}, {"charges": "-1/-2", "rests_on": "the carrier's orbital in the distorted cell without it, which avoids self-interaction", "above_valence_band_eV": 1.91, "below_conduction_band_eV": 4.54, "kind": "hole localised at the defect"}], "formation_energy_with_fermi_level_at_valence_band_top_eV": {"+2": 4.38, "+1": 5.61, "0": 6.45, "-1": 7.37, "-2": 9.28}, "formation_energy_with_fermi_level_in_mid_gap_eV": 2.83, "growth_for_these_energies": {"favours_the_defect": "most", "chemical_potentials_from_elements_at_0_K_eV": {"Be": -4.91, "Zr": -9.29}, "in_equilibrium_with": ["O₂ gas at 1000 K and 1 bar", "solid Be₂SiO₄ from the Materials Project", "solid SiO₂ from the Materials Project"]}, "unpaired_electrons": {"+2": 0, "-1": 1, "-2": 0}, "capture_of_a_carrier": {"charge_before": -1, "captures": "electron", "zero_phonon_line_eV": 4.54, "relaxation_energy_eV": 1.26, "mean_phonon_energy_meV": 81, "huang_rhys_factor": 15.5, "classical_barrier_to_nonradiative_capture_eV": 2.14, "emission_peak_if_radiative_eV": 3.28, "emission_width_at_300_K_eV": 0.79}}, "bader_charges": {"method": "Bader's partition of r²SCAN's density in our DFT code, on VASP's structures and spins, in units of e. They are usually much smaller than formal charges.", "by_the_cell's_charge": {"+2": {"guest": 1.78, "atom_that_it_replaces": 2.77, "nearest_neighbours": [{"element": "O", "count": 3, "mean_charge": -1.63, "in_the_perfect_crystal": -1.52}]}, "−2": {"guest": 1.78, "atom_that_it_replaces": 2.77, "nearest_neighbours": [{"element": "O", "count": 3, "mean_charge": -1.64, "in_the_perfect_crystal": -1.52}]}}}, "second_code": {"method": "Our DFT code repeated the stable states in r²SCAN as single points on VASP's structures and spins, with its own PAW files and its own energies of the elements. It then searched each for a lower electronic state, with the spin free and the atoms held. The structures, the band edges, any change in a larger supercell and any hydrogen-like estimate are taken from the first calculation, so those aren't checked. For a localised carrier only the closed shell at its structure was repeated, since its energy is taken from that.", "levels_above_valence_band": {"(−1/−2)": {"VASP_eV": 1.91, "dft_eV": 1.89, "difference_as_percent_of_the_gap": -0.2}}, "formation_energy_from_the_elements_in_mid_gap": {"VASP_eV": 7.23, "dft_eV": 7.21, "difference_as_percent": -0.3}, "search_by_charge": {"+2": "It found no state more than 0.05 eV lower.", "−2": "It found no state more than 0.05 eV lower."}}}, "HSE06": {"method": {"name": "HSE06 supercell at one k-point, with the atoms relaxed from where r²SCAN left them after a search in PBEsol, and corrected for its size, with r²SCAN's changes of energy in a larger supercell of 252 atoms", "program": "Our DFT code, after the semilocal runs in VASP 6.6.1, with our own scripts for the search, the relaxations and the size correction", "known_error": "As it's run here, against 18 measured levels of s and p elements on a site (13 in Si or Ge), this method was 0.08 eV off on average, or 9% of the gap (36% at worst), and mostly too high, where guessing mid-gap is 32% off. That passed our mark. The tests of the method as it's run here weren't blind: the calculation, and our rules for which values count, were refined after results on those cases had been seen, though nothing was fitted to them. It usually binds a localised hole less deeply than the study in r²SCAN does."}, "values": {"host_band_gap_eV": 6.46, "stable_charges": [3, 2, 0, -2], "transition_levels": [{"charges": "+3/+2", "above_valence_band_eV": 0.22, "below_conduction_band_eV": 6.24}, {"charges": "+2/0", "above_valence_band_eV": 1.14, "below_conduction_band_eV": 5.32}, {"charges": "0/-2", "above_valence_band_eV": 1.52, "below_conduction_band_eV": 4.94}]}}, "DD-RSH-CAM": {"method": {"name": "DD-RSH-CAM supercell at one k-point, with the atoms relaxed from where r²SCAN left them after a search in PBEsol, and corrected for its size, with r²SCAN's changes of energy in a larger supercell of 252 atoms", "program": "Our DFT code, after the semilocal runs in VASP 6.6.1, with our own scripts for the search, the relaxations and the size correction", "known_error": "As it's run here, against 16 measured levels of s and p elements on a site (13 in Si or Ge), this method was 0.10 eV off on average, or 10% of the gap (42% at worst), and mostly too high, where guessing mid-gap is 31% off. That passed our mark. It gave no value for 2 more. The tests of the method as it's run here weren't blind: the calculation, and our rules for which values count, were refined after results on those cases had been seen, though nothing was fitted to them. Localised holes have come out over 1 eV too deep, which for Li in MgO is over 150% of the measured depth."}, "values": {"host_band_gap_eV": 8.0, "stable_charges": [3, 2, 0, -1, -2], "transition_levels": [{"charges": "+3/+2", "above_valence_band_eV": 1.5, "below_conduction_band_eV": 6.5}, {"charges": "+2/0", "above_valence_band_eV": 2.15, "below_conduction_band_eV": 5.85}, {"charges": "0/-1", "above_valence_band_eV": 2.46, "below_conduction_band_eV": 5.54}, {"charges": "-1/-2", "above_valence_band_eV": 2.61, "below_conduction_band_eV": 5.39}], "capture_of_a_carrier": {"charge_before": -1, "captures": "electron", "zero_phonon_line_eV": 5.39, "relaxation_energy_eV": 1.62, "mean_phonon_energy_meV": 84, "huang_rhys_factor": 19.4, "classical_barrier_to_nonradiative_capture_eV": 2.19, "emission_peak_if_radiative_eV": 3.77, "emission_width_at_300_K_eV": 0.9}}}}, "formation_energy_from_the_elements_in_mid_gap": {"about": "The guest comes from its element at 0 K, and any atom that it replaces returns to its own, so no compound limits their chemical potentials. The Fermi level is in the middle of HSE06's gap, and each method has its own lowest charge there. The elements have r²SCAN's structures and magnetic orders in each method, but for weak moments and moves worth under 0.05 eV, and any change that r²SCAN found in a larger supercell is added in each. Unless it's noted otherwise, the r²SCAN and rev-vdW-DF2 values are VASP's, shifted by our DFT code's difference from it on single points in r²SCAN. The HSE06 value comes from the same code and supercells as its levels, with no dispersion forces. The rev-vdW-DF2 value comes from single points in VASP on r²SCAN's structures and spins, at each charge within 0.5 eV of the lowest in r²SCAN. HSE06's and rev-vdW-DF2's formation energies haven't been checked against measurements. HSE06's value rests on elemental Zr, and a hybrid is poorly suited to a metal with partly filled d bands.", "r²SCAN": {"program": "VASP, shifted towards our DFT code", "charge": -2, "energy_eV": 7.21}, "HSE06": {"program": "our DFT code", "charge": -2, "energy_eV": 7.11, "by_charge_with_fermi_level_at_valence_band_top_eV": {"+3": 8.04, "+2": 8.25, "0": 10.54, "−2": 13.57}}, "rev-vdW-DF2": {"program": "VASP, shifted towards our DFT code", "charge": -2, "energy_eV": 6.69}, "agreement": {"on_the_sign": "they agree", "spread_eV": 0.52, "spread_as_percent_of_the_mean_size": 7}}, "explaining_quantities": {"about": "These are for the first supercell, and the charges that came out stable, except those whose energy is only an estimate. Each functional relaxes from the last one's structure, and stops once it's predicted to gain under 8 meV more (16 in r²SCAN, after its first step), so distances may be a few hundredths of an Å off its own minimum, or still the last one's. One k-point can split bonds that should be equal, by as much as 6% for a soft centre in a narrow gap, and so a splitting of that size doesn't show a real distortion. A guest's move off its site may be false too. Orbitals are Kohn–Sham ones at the supercell's one k-point, which misses the band edges, and count from that functional's own valence-band top with no correction for the cell's charge, so they aren't transition levels. The nearest atoms needn't all be bonded.", "host_band_edges_on_r²SCAN's_structure_with_the_mean_potentials_aligned": {"r²SCAN": {"valence_band_top_eV": 0.0, "conduction_band_bottom_eV": 5.23}, "HSE06": {"valence_band_top_eV": -0.82, "conduction_band_bottom_eV": 5.63}}, "host_static_permittivity_in_r²SCAN_principal_values": [11.9, 12.6, 12.6], "r²SCAN": {"moments_and_shares": "within VASP's atomic spheres", "nearest_atoms_of_the_replaced_atom_Å": {"O": [2.13, 2.13, 2.13, 2.13, 2.28, 2.28, 2.28, 2.28]}, "by_charge": {"+2": {"nearest_atoms_Å": {"O": [1.56, 1.57, 1.67, 2.01, 2.6, 2.7, 2.82], "Si": [2.8]}, "guest_off_its_site_Å": 1.11, "largest_move_of_a_host_atom_Å": 1.84, "the_cell's_moment_μB": 0, "highest_filled_orbital": {"percent_on_the_guest": 0}, "lowest_empty_orbital": {"eV": 2.85, "percent_on_the_guest": 0}}, "-1": {"nearest_atoms_Å": {"O": [1.55, 1.56, 1.62, 2.71, 2.86, 2.87], "Si": [2.78], "Zr": [2.82]}, "guest_off_its_site_Å": 1.17, "largest_move_of_a_host_atom_Å": 0.26, "percent_of_the_trapped_carrier_on_the_guest": 0}, "-2": {"nearest_atoms_Å": {"O": [1.57, 1.57, 1.62, 2.74, 2.82, 2.88], "Si": [2.76], "Zr": [2.84]}, "guest_off_its_site_Å": 1.1, "largest_move_of_a_host_atom_Å": 0.26, "the_cell's_moment_μB": 0, "highest_filled_orbital": {"eV": 0.32, "percent_on_the_guest": 0}, "lowest_empty_orbital": {"eV": 5.23, "percent_on_the_guest": 0}}}}, "HSE06": {"moments_and_shares": "Hirshfeld's and Voronoi's, in our DFT code", "nearest_atoms_of_the_replaced_atom_Å": {"O": [2.14, 2.14, 2.14, 2.14, 2.27, 2.27, 2.27, 2.27]}, "by_charge": {"+3": {"nearest_atoms_Å": {"O": [1.55, 1.57, 1.62, 2.08, 2.69, 2.71], "Si": [2.78], "Zr": [2.8]}, "guest_off_its_site_Å": 1.19, "largest_move_of_a_host_atom_Å": 1.88, "the_cell's_moment_μB": 1, "moment_on_the_guest_μB": 0.0, "highest_filled_orbital": {"eV": 0.07, "percent_on_the_guest": 0}, "lowest_empty_orbital": {"eV": 1.45, "percent_on_the_guest": 0}}, "+2": {"nearest_atoms_Å": {"O": [1.56, 1.57, 1.65, 2.05, 2.65, 2.7], "Si": [2.8], "Zr": [2.82]}, "guest_off_its_site_Å": 1.15, "largest_move_of_a_host_atom_Å": 1.88, "the_cell's_moment_μB": 0, "highest_filled_orbital": {"eV": 0.3, "percent_on_the_guest": 0}, "lowest_empty_orbital": {"eV": 5.24, "percent_on_the_guest": 1}}, "0": {"nearest_atoms_Å": {"O": [1.55, 1.56, 1.58, 2.82, 2.84, 2.86], "Si": [2.74], "Zr": [2.77]}, "guest_off_its_site_Å": 1.22, "largest_move_of_a_host_atom_Å": 0.93, "the_cell's_moment_μB": 0, "highest_filled_orbital": {"eV": 0.26, "percent_on_the_guest": 0}, "lowest_empty_orbital": {"eV": 5.75, "percent_on_the_guest": 0}}, "-2": {"nearest_atoms_Å": {"O": [1.56, 1.57, 1.6, 2.76, 2.84, 2.94], "Si": [2.76], "Zr": [2.82]}, "guest_off_its_site_Å": 1.14, "the_cell's_moment_μB": 0, "highest_filled_orbital": {"eV": 0.3, "percent_on_the_guest": 0}, "lowest_empty_orbital": {"eV": 6.45, "percent_on_the_guest": 0}}}}, "DD-RSH-CAM": {"moments_and_shares": "Hirshfeld's and Voronoi's, in our DFT code", "nearest_atoms_of_the_replaced_atom_Å": {"O": [2.14, 2.14, 2.14, 2.14, 2.27, 2.27, 2.27, 2.27]}, "by_charge": {"+3": {"nearest_atoms_Å": {"O": [1.55, 1.55, 1.62, 2.14, 2.65, 2.76], "Zr": [2.79], "Si": [2.79]}, "guest_off_its_site_Å": 1.24, "largest_move_of_a_host_atom_Å": 1.92, "the_cell's_moment_μB": 1, "moment_on_the_guest_μB": 0.0, "highest_filled_orbital": {"eV": 0.06, "percent_on_the_guest": 0}, "lowest_empty_orbital": {"eV": 4.32, "percent_on_the_guest": 0}}, "+2": {"nearest_atoms_Å": {"O": [1.55, 1.56, 1.64, 2.09, 2.69, 2.73], "Zr": [2.8], "Si": [2.8]}, "guest_off_its_site_Å": 1.2, "largest_move_of_a_host_atom_Å": 1.93, "the_cell's_moment_μB": 0, "highest_filled_orbital": {"percent_on_the_guest": 0}, "lowest_empty_orbital": {"eV": 7.29, "percent_on_the_guest": 0}}, "0": {"nearest_atoms_Å": {"O": [1.55, 1.55, 1.57, 2.81, 2.85, 2.87], "Si": [2.75], "Zr": [2.76]}, "guest_off_its_site_Å": 1.27, "largest_move_of_a_host_atom_Å": 0.99, "the_cell's_moment_μB": 0, "highest_filled_orbital": {"eV": 0.29, "percent_on_the_guest": 0}, "lowest_empty_orbital": {"eV": 7.66, "percent_on_the_guest": 0}}, "-1": {"nearest_atoms_Å": {"O": [1.54, 1.56, 1.59, 2.78, 2.84, 2.89], "Si": [2.78], "Zr": [2.79]}, "guest_off_its_site_Å": 1.25, "largest_move_of_a_host_atom_Å": 0.26, "the_cell's_moment_μB": 1, "moment_on_the_guest_μB": 0.0, "highest_filled_orbital": {"eV": 0.25, "percent_on_the_guest": 0}, "lowest_empty_orbital": {"eV": 4.33, "percent_on_the_guest": 0}}, "-2": {"nearest_atoms_Å": {"O": [1.56, 1.56, 1.59, 2.78, 2.86, 2.89], "Si": [2.77], "Zr": [2.8]}, "guest_off_its_site_Å": 1.2, "the_cell's_moment_μB": 0, "highest_filled_orbital": {"eV": 0.31, "percent_on_the_guest": 0}, "lowest_empty_orbital": {"eV": 7.96, "percent_on_the_guest": 0}}}}}, "structure": {"host": {"relaxed_in": "r²SCAN", "relaxed_by": "our DFT code", "origin_choice": 2, "cell": {"a": 6.623, "c": 5.988}, "sites": [["Zr", "4a", 0, 0.75, 0.125], ["Si", "4b", 0, 0.25, 0.375], ["O", "16h", 0, 0.066, 0.1958]], "starting_structure": "a measured one from the Crystallography Open Database"}, "defect_in_r²SCAN": {"supercell_vectors_Å": [[6.623, -6.623, 5.988], [6.623, 6.623, 5.988], [-6.623, -6.623, 5.988]], "the_16_nearest_atoms_from_the_guest_by_charge_Å": {"+2": [["O", -0.56, -1.23, 0.78], ["O", 1.4, 0.7, -0.07], ["O", -0.51, -0.44, -1.53], ["O", -1.36, 1.48, -0.17], ["O", 0.61, 0.8, 2.4], ["O", -1.0, 2.01, -1.49], ["Si", -0.69, 0.7, -2.62], ["O", -2.69, 0.83, -0.12], ["Zr", -0.68, -2.52, -1.13], ["O", 1.43, -2.5, -0.7], ["Si", 2.66, 0.77, -1.12], ["Si", -0.65, -2.43, 1.86], ["O", -2.0, 0.8, 2.45], ["O", 2.63, -1.3, 1.47], ["Zr", 2.56, 0.79, 1.91], ["Si", -0.68, 0.77, 3.34]], "-1": [["O", 1.37, -0.71, 0.0], ["O", -0.56, 1.21, 0.81], ["O", -0.55, 0.36, -1.48], ["O", 0.62, -0.83, 2.5], ["Si", -0.66, -0.86, -2.56], ["Zr", -0.68, 2.52, -1.09], ["O", -0.68, -2.2, -1.71], ["O", -2.75, -0.81, -0.06], ["O", 1.42, 2.45, -0.64], ["Si", 2.61, -0.83, -1.06], ["Si", -0.64, 2.41, 1.91], ["O", -0.68, -3.02, 0.81], ["O", 2.63, 1.25, 1.51], ["Zr", 2.56, -0.84, 1.96], ["O", -2.03, -0.86, 2.55], ["O", 2.65, 0.38, -2.14]], "-2": [["O", -0.49, 1.25, 0.81], ["O", 1.42, -0.67, 0.0], ["O", -0.51, 0.4, -1.48], ["O", 0.71, -0.8, 2.52], ["Si", -0.6, -0.83, -2.56], ["O", -0.59, -2.16, -1.72], ["Zr", -0.62, 2.55, -1.09], ["O", -2.77, -0.78, 0.04], ["Si", 2.66, -0.79, -1.06], ["O", 1.48, 2.49, -0.65], ["O", -0.59, -2.98, 0.81], ["Si", -0.58, 2.45, 1.9], ["O", -1.93, -0.81, 2.56], ["O", 2.69, 1.29, 1.51], ["Zr", 2.64, -0.8, 1.95], ["O", 2.71, 0.42, -2.15]]}}}, "notes": {"on all the methods": ["Charges from +4 to −2 were calculated, in a supercell of 96 atoms whose images lie 11.1 Å apart. There, at one mean-value k-point, away from Γ, VASP relaxed 96 defect structures with PBEsol, and then, with r²SCAN, the best at each charge that the defect held. A relaxation stops, often at its first step in the second functional, once it is predicted to gain under 4 meV more in the first or 8 meV in the second (16 after its first step), and that gain is counted. One that runs out of steps may have up to 50 meV left. The size correction (after Kumagai and Oba) uses a static permittivity of 11.9 to 12.6 by axis. Of the structures in PBEsol, 56 began from random distortions, at charges of +3, +2, +1, 0, −1 and −2, and 18 of these came to no usable end. Where PBEsol left other forms near the best there, the lowest few were relaxed in r²SCAN too. Last, four in PBEsol began from the best structure of a nearby charge. That stage found no clearly lower state that is counted.", "Only the nearest neighbours are listed, so longer bonds may be left out.", "Every value leaves out spin–orbit coupling, which in r²SCAN hardly changes the host's gap.", "The host was relaxed with its symmetry kept. On a coarser k-mesh that both codes took, VASP's gap with the supercell's PAW files differs from our DFT code's in HSE06 by +0.007 eV (+0.1%), and in DD-RSH-CAM by +0.024 eV (+0.3%).", "DD-RSH-CAM's share of exact exchange comes from the electronic permittivity in r²SCAN, and wasn't made self-consistent. Fitted to the screening in the random-phase approximation on r²SCAN's bands, its inverse range is 1.47 Å⁻¹.", "The search can still miss a lower structure. In 91 settled defects of a random sample, twelve further random starting structures at each charge that they held lowered the least energy at some Fermi level by over 0.1 eV in 11, in r²SCAN's first supercell. The median of those falls was 0.4 eV (17% of the gap), and the largest 1.9 eV. Counting unstable charges too, 27 of 424 states fell by over 0.1 eV. This record's values include no such further random structures.", "To scale any error here, 0.1 eV is 1.6% of this crystal's gap in HSE06. The tests and other runs of ours that the methods' notes cite mostly used earlier builds of the programs."], "on r²SCAN": ["Aligned by the mean electrostatic potential, HSE06's valence-band top lies 0.82 eV below r²SCAN's, and its conduction-band bottom 0.40 eV above r²SCAN's, whose gap is 5.23 eV with the supercell's settings. Unless it is said below, a deep level stays put while those edges move, so its depth changes by that edge's shift.", "With r²SCAN, VASP also relaxed the states that are stable or nearly so in a larger supercell, of 252 atoms whose images lie 14.5 Å apart, and corrected them likewise. That changed their energies by +0.08 eV at +2, +0.18 eV at +1, −0.01 eV at 0, +0.03 eV at −1 with the hole trapped and +0.08 eV at −2. The results include those changes, while the structures and the relaxation that follows a capture are the first cell's. Any other charge takes the change of the nearest one that was repeated without a trapped carrier. Counting from the valence-band top, the first cell alone gave (+2/−1) unsettled at 1.01 eV; (−1/−2) at 1.86 eV.", "The level (+2/−1) isn't settled, since if the localised hole comes out too deep, it comes out too near the valence band. The crossing (+2/−2) doesn't depend on that, and lies 1.23 eV above the valence-band top. At the level (−1/−2) the hole is localised on a single O (one with 1 Si and 1 Zr neighbours). Its energy is taken from the orbital that it empties, in the distorted cell with that orbital filled, since r²SCAN would spread it out, and moves with the valence-band top from r²SCAN to HSE06.", "At a charge of −2, it has 3 O at 1.57 to 1.62 Å, where Zr had 8 O at 2.14 to 2.27 Å (of which 5 O are now 2.74 to 3.31 Å away), and lies 1.1 Å off the site. At a charge of +2, it has 4 O at 1.56 to 2.01 Å, where Zr had 8 O at 2.14 to 2.27 Å (of which 4 O are now 2.60 to 3.26 Å away), and lies 1.1 Å off the site, and one O atom has moved 1.8 Å off its site, and two O have formed a bond of 1.47 Å. At a charge of −1 the defect has the localised hole. 83% of its orbital is on one O. The O's bond to Si, of 1.59 Å, lengthens by 0.09 Å, and its bond to Zr, of 2.10 Å, lengthens by 0.28 Å. The O moves 0.22 Å relative to those neighbours.", "At a charge of 0 it or the atoms near it can rearrange, but the best such structure that was found misses being stable by 0.08 eV where it comes nearest: it has 3 O at 1.56 to 1.59 Å, where Zr had 8 O at 2.14 to 2.27 Å (of which 5 O are now 2.80 to 3.46 Å away), and lies 1.2 Å off the site, and one O atom has moved 0.9 Å off its site, and two O have formed a bond of 1.50 Å.", "At a charge of −1 the defect can capture an electron from the conduction-band bottom, which frees 4.54 eV. The atoms then move, by 2.0 amu^½ Å in mass-weighted distance, and give 1.26 eV to phonons, so the emission peaks at 3.28 eV. Of that relaxation, 0.35 eV is the correction for the cell's size, mostly for the ions' polarisation beyond it. The motion and its forces are only those within the cell. By the forces that set off that motion, the phonons' mean energy is 81 meV, and so the Huang–Rhys factor is 15. That makes the band 0.75 eV wide at half its height in the cold, and 0.79 eV at 300 K. The two states' parabolas cross 2.1 eV up, which is the classical barrier to capture without light. Any error in HSE06's gap passes into these energies. Stiff modes rule the phonons' mean energy, so the Huang–Rhys factor is a lower bound. The electron is taken from its band's edge, though by this method it first traps itself in this crystal, by 0.57 eV, which would lower the zero-phonon line by as much. In our tests of an earlier version of this method in GaN, emission peaks were 0.15 to 0.9 eV too low, or 4 to 26% of its gap.", "These further numbers aren't settled. A state at a charge of +3 isn't counted, since this method can't put a further, loosely held hole on the same footing as the trapped first one. If it is counted, then by r²SCAN's own states, at +3, +2, +1, 0, −1 and −2, without the trapped one, (+3/+2) lies 0.54 eV above the valence-band top.", "By this method a hole also traps itself in the perfect crystal, by 0.32 eV, so no more than the rest of its depth binds it to the defect.", "These numbers aren't settled, and are only for information. Counted from the valence-band top, the runs put the level (+2/−1) at 1.00 eV.", "O₂ is taken as no richer than at 1000 K and 1 bar, and all else is at 0 K. With the Fermi level less than 1.81 eV below the conduction-band bottom its energy is below zero, so it would form until it had pushed the Fermi level back.", "HSE06 often makes so wide a gap too narrow, by a few tenths of an eV or, in the widest, by over 2 eV, so levels may lie further from one edge or both than is given, and one just inside the true gap may be missed. The edges' error also passes into the formation energies of charged states, and of those with a shallow or localised carrier.", "At a charge of +2, some of the holes are in a bond between the host's own O atoms. In r²SCAN the lowest such bond that we found in the perfect crystal, calculated likewise, has its own level (+2/0) 0.14 eV below the valence-band top. The perfect crystal wasn't tried with several such bonds, which may attract each other, so a level at which a second one forms may still be the host's.", "The chemical potentials rest on energies at 0 K in r²SCAN, by our DFT code, of the elements, the host and any competing phases, each relaxed within its symmetry and searched for lower magnetic states in small cells. Those phases were picked from lists of known and predicted crystals by earlier calculations and learned potentials' estimates, so one may have been missed. Unmeasured cells that seem to be only the host with a little of the guest weren't counted.", "Between the charges +2 and −2 this Be's Bader charge changes by only 0.01 e, so the carriers that make that difference probably lie mostly on the host's atoms.", "This Be has no valence electron left to give once the defect's charge is −2, so at +2 the further holes are on the host's atoms."], "on HSE06": ["Our DFT code then relaxed the perfect cell and seven of the defect's structures in HSE06, on the same lattice. The perfect cell's atoms moved by up to 0.01 Å, which gained 0.01 eV, and the defect's structures were given the same moves beforehand. The valence-band top and the gap of 6.46 eV are HSE06's by our DFT code for the crystal's own cell, whose atoms were relaxed likewise, but on a k-mesh and with its symmetry kept. That widened the gap by 0.01 eV.", "At each structure's end our DFT code searched for a lower electronic state, with the net spin free. The atoms were held in that search, so it can miss a state that is lower only once they have moved. For the states that count it found none more than 0.03 eV lower.", "With r²SCAN, VASP also relaxed the states that are stable or nearly so in a larger supercell, of 252 atoms whose images lie 14.5 Å apart, and corrected them likewise. That changed their energies by +0.08 eV at +2, +0.18 eV at +1, −0.01 eV at 0, +0.03 eV at −1 and +0.08 eV at −2. HSE06 wasn't run in that cell, and its energies at those charges are given the same changes. Any other charge takes the change of the nearest one that was repeated without a trapped carrier. Where its own hole is spread and not trapped, that state takes the change of the one without it.", "As the Fermi level rises through the gap, the defect's charge goes from +3 to +2, then 0, then −2. (+3/+2) lies 0.22 eV above the valence-band top and 6.24 eV below the conduction-band bottom. (+2/0) lies 1.14 eV above the valence-band top and 5.32 eV below the conduction-band bottom. It takes more than one electron at once (negative U), and there the charge +1 lies 0.28 eV higher. (0/−2) lies 1.52 eV above the valence-band top and 4.94 eV below the conduction-band bottom. It takes more than one electron at once (negative U), and there the charge −1 lies 0.14 eV higher.", "Counting from the valence-band top, the study from r²SCAN's energies, in HSE06's gap of 6.45 eV on r²SCAN's structure, has (+2/−1) unsettled at 1.00 eV; (−1/−2) at 1.91 eV. That study's energy at a charge of −1 isn't plain r²SCAN's, whose self-interaction tends to spread a carrier. The trapped hole's energy is taken from its orbital, as calculated in the same structure without that carrier.", "At a charge of −2, it has 3 O at 1.56 to 1.60 Å, where Zr had 8 O at 2.14 to 2.27 Å (of which 5 O are now 2.76 to 3.35 Å away), and lies 1.1 Å off the site. At a charge of 0, it has 3 O at 1.56 Å, where Zr had 8 O at 2.14 to 2.27 Å (of which 5 O are now 2.82 to 3.50 Å away), and lies 1.2 Å off the site, and one O atom has moved 0.9 Å off its site, and two O have formed a bond of 1.45 Å. At a charge of +2, it has 4 O at 1.56 to 2.05 Å, where Zr had 8 O at 2.14 to 2.27 Å (of which 4 O are now 2.65 to 3.32 Å away), and lies 1.2 Å off the site, and one O atom has moved 1.9 Å off its site, and two O have formed a bond of 1.41 Å. At a charge of +3, with one unpaired electron and 81% of the atoms' spin on two O, it has 4 O at 1.55 to 2.08 Å, where Zr had 8 O at 2.14 to 2.27 Å (of which 4 O are now 2.69 to 3.29 Å away), and lies 1.2 Å off the site, and one O atom has moved 1.9 Å off its site, and two O have formed a bond of 1.41 Å.", "The defect's own relaxation in HSE06 gained 0.11 eV at +3, 0.10 eV at +2, 0.13 eV at +1, 0.07 eV at 0, 0.02 eV at −1 and 0.03 eV at −2. With self-interaction taken out, the study in r²SCAN traps a hole 1.91 eV from the valence-band top, at a charge of −1. Methods can differ by half an eV or more on such a carrier, even on one structure.", "The following capture's numbers are only for information, and aren't settled, since one of its two states isn't counted as stable. At a charge of 0 the defect can capture an electron from the conduction-band bottom, which frees 4.80 eV. Of that relaxation, 0.34 eV is the correction for the cell's size, mostly for the ions' polarisation beyond it. The motion and its forces are only those within the cell. By the forces that set off that motion, the phonons' mean energy is 62 meV, and so the Huang–Rhys factor is 73. That makes the band 1.25 eV wide at half its height in the cold, and 1.37 eV at 300 K. The two states' parabolas cross 0.00 eV up, which is the classical barrier to capture without light. Any error in HSE06's gap passes into these energies. This capture is at the level (0/−1), 1.66 eV above the valence-band top and 4.80 eV below the conduction-band bottom. That isn't among the levels above, since the state at a charge of −1 misses being stable by 0.14 eV where it comes nearest. In that state, with one unpaired electron and 82% of the atoms' spin on one O, it has 3 O at 1.55 to 1.61 Å, where Zr had 8 O at 2.14 to 2.27 Å (of which 5 O are now 2.75 to 3.40 Å away), and lies 1.2 Å off the site.", "That near the valence-band top, and at so high a charge, (+3/+2) may not lie in the gap at all, given the error of the correction for the cell's size.", "HSE06 often makes so wide a gap too narrow, by a few tenths of an eV or, in the widest, by over 2 eV, so levels may lie further from one edge or both than is given, and one just inside the true gap may be missed.", "The search can miss holes that are trapped on separate anions, and the hybrid was given a further start for them only where its notes say so, on one choice of atoms. So a state with several holes may lie lower than any here, by some tenths of an eV or more, which would move or add levels on the valence band's side.", "At a charge of +3 or +2, some of the holes are in a bond between the host's own O atoms. In HSE06 the lowest such bond that we found in the perfect crystal, calculated likewise, has its own level (+2/0) 0.01 eV below the valence-band top. To move two of the defect's holes into one far away would cost 1.58 eV at +3 (by that bond's energy in the first supercell) and 2.30 eV at +2. The perfect crystal wasn't tried with several such bonds, which may attract each other, so a level at which a second one forms may still be the host's.", "This Be has no valence electron left to give once the defect's charge is −2, so at 0 and +2 the further holes are on the host's atoms."], "on DD-RSH-CAM": ["Our DFT code then relaxed the perfect cell and seven of the defect's structures in DD-RSH-CAM, on the same lattice. The perfect cell's atoms moved by up to 0.01 Å, which gained 0.12 eV, and the defect's structures were given the same moves beforehand. The valence-band top and the gap of 8.00 eV are DD-RSH-CAM's by our DFT code for the crystal's own cell, whose atoms were relaxed likewise, but on a k-mesh and with its symmetry kept. That narrowed the gap by 0.01 eV. DD-RSH-CAM's share of exact exchange falls from 100% at short range to 26% at long range, which is the inverse of the crystal's electronic permittivity, and is half way between at 0.3 Å. Where a band edge is made of d levels whose shell isn't full, DD-RSH-CAM's gap can be far too wide: by 1 to 3 eV in the monoxides from MnO to NiO (Liu et al., 2020, J. Phys.: Condens. Matter 32, 015502). In our tests it is 0.7 eV too wide in TiO₂, whose shell is empty, and in LiCoO₂, whose cobalt has no moment, it is 6.5 eV where HSE06 gives 4.2.", "At each structure's end our DFT code searched for a lower electronic state, with the net spin free. The atoms were held in that search, so it can miss a state that is lower only once they have moved. For the states that count it found none more than 0.03 eV lower.", "With r²SCAN, VASP also relaxed the states that are stable or nearly so in a larger supercell, of 252 atoms whose images lie 14.5 Å apart, and corrected them likewise. That changed their energies by +0.08 eV at +2, +0.18 eV at +1, −0.01 eV at 0, +0.03 eV at −1 and +0.08 eV at −2. DD-RSH-CAM wasn't run in that cell, and its energies at those charges are given the same changes. Any other charge takes the change of the nearest one that was repeated without a trapped carrier. Where its own hole is spread and not trapped, that state takes the change of the one without it.", "As the Fermi level rises through the gap, the defect's charge goes from +3 to +2, then 0, then −1, then −2. (+3/+2) lies 1.50 eV above the valence-band top and 6.50 eV below the conduction-band bottom. (+2/0) lies 2.15 eV above the valence-band top and 5.85 eV below the conduction-band bottom. It takes more than one electron at once (negative U), and there the charge +1 lies 0.11 eV higher. (0/−1) lies 2.46 eV above the valence-band top and 5.54 eV below the conduction-band bottom. (−1/−2) lies 2.61 eV above the valence-band top and 5.39 eV below the conduction-band bottom.", "Counting from the valence-band top, the study from r²SCAN's energies, in HSE06's gap of 6.4 eV, has (+2/−1) unsettled at 1.00 eV; (−1/−2) at 1.91 eV. That puts (−1/−2) 4.54 eV below HSE06's conduction-band bottom. That study's energy at a charge of −1 isn't plain r²SCAN's, whose self-interaction tends to spread a carrier. The trapped hole's energy is taken from its orbital, as calculated in the same structure without that carrier.", "At a charge of −2, it has 3 O at 1.56 to 1.59 Å, where Zr had 8 O at 2.15 to 2.26 Å (of which 5 O are now 2.78 to 3.40 Å away), and lies 1.2 Å off the site. At a charge of −1, with one unpaired electron and 87% of the atoms' spin on one O, it has 3 O at 1.54 to 1.59 Å, where Zr had 8 O at 2.15 to 2.26 Å (of which 5 O are now 2.78 to 3.44 Å away), and lies 1.3 Å off the site. At a charge of 0, it has 3 O at 1.56 Å, where Zr had 8 O at 2.15 to 2.26 Å (of which 5 O are now 2.85 to 3.56 Å away), and lies 1.3 Å off the site, and one O atom has moved 1.0 Å off its site, and two O have formed a bond of 1.43 Å. At a charge of +2, it has 4 O at 1.55 to 2.09 Å, where Zr had 8 O at 2.15 to 2.26 Å (of which 4 O are now 2.69 to 3.36 Å away), and lies 1.2 Å off the site, and one O atom has moved 1.9 Å off its site, and two O have formed a bond of 1.39 Å. At a charge of +3, with one unpaired electron and 84% of the atoms' spin on one O, it has 4 O at 1.55 to 2.14 Å, where Zr had 8 O at 2.15 to 2.26 Å (of which 4 O are now 2.65 to 3.43 Å away), and lies 1.2 Å off the site, and one O atom has moved 1.9 Å off its site, and two O have formed a bond of 1.39 Å.", "The defect's own relaxation in DD-RSH-CAM gained 0.68 eV at +3, 0.31 eV at +2, 0.40 eV at +1, 0.21 eV at 0, 0.09 eV at −1 and 0.10 eV at −2. With self-interaction taken out, the study in r²SCAN traps a hole 1.91 eV from the valence-band top, at a charge of −1. Methods can differ by half an eV or more on such a carrier, even on one structure.", "At a charge of −1 the defect can capture an electron from the conduction-band bottom, which frees 5.39 eV. The atoms then move, by 2.1 amu^½ Å in mass-weighted distance, and give 1.62 eV to phonons, so the emission peaks at 3.77 eV. Of that relaxation, 0.37 eV is the correction for the cell's size, mostly for the ions' polarisation beyond it. The motion and its forces are only those within the cell. By the forces that set off that motion, the phonons' mean energy is 84 meV, and so the Huang–Rhys factor is 19. That makes the band 0.87 eV wide at half its height in the cold, and 0.90 eV at 300 K. The two states' parabolas cross 2.2 eV up, which is the classical barrier to capture without light. Any error in DD-RSH-CAM's gap passes into these energies. Stiff modes rule the phonons' mean energy, so the Huang–Rhys factor is a lower bound. This hybrid's light, as it's calculated here, wasn't checked against measurement.", "The charge −1 is stable by only 0.07 eV, which is within this method's error, so it may not be stable at all.", "The search can miss holes that are trapped on separate anions, and the hybrid was given a further start for them only where its notes say so, on one choice of atoms. So a state with several holes may lie lower than any here, by some tenths of an eV or more, which would move or add levels on the valence band's side.", "At a charge of +3 or +2, some of the holes are in a bond between the host's own O atoms. In DD-RSH-CAM the lowest such bond that we found in the perfect crystal, calculated likewise, has its own level (+2/0) 1.01 eV above the valence-band top. To move two of the defect's holes into one far away would cost 1.66 eV at +3 (by that bond's energy in the first supercell) and 2.27 eV at +2. The perfect crystal wasn't tried with several such bonds, which may attract each other, so a level at which a second one forms may still be the host's.", "This Be has no valence electron left to give once the defect's charge is −2, so at 0 and +2 the further holes are on the host's atoms."]}, "run_times": ["HSE06 single point, with a search for lower states, in our DFT code, 2 runs (96 atoms): 385 to 643 s each on 8 vCPUs (AMD EPYC).", "HSE06 relaxation, with a search for lower states, in our DFT code, 9 runs (96 atoms): 219 to 5,124 s each on 8 vCPUs (AMD EPYC, Intel Xeon).", "HSE06 band edges of the host in our DFT code (12 atoms): 14 s on 16 vCPUs (AMD EPYC).", "HSE06 relaxation of the host's own cell in our DFT code (12 atoms): 37 s on 8 vCPUs (Intel Xeon).", "HSE06 band edges of the host in our DFT code (12 atoms): 145 s on 8 vCPUs (Intel Xeon).", "DD-RSH-CAM single point, with a search for lower states, in our DFT code, 2 runs (96 atoms): 553 to 680 s each on 8 vCPUs (AMD EPYC, Intel Xeon).", "DD-RSH-CAM relaxation, with a search for lower states, in our DFT code, 8 runs (96 atoms): 500 to 12,099 s each on 8 vCPUs (AMD EPYC, Intel Xeon).", "DD-RSH-CAM band edges of the host in our DFT code (12 atoms): 18 s on 16 vCPUs (AMD EPYC).", "DD-RSH-CAM relaxation of the host's own cell in our DFT code (12 atoms): 68 s on 8 vCPUs (AMD EPYC).", "DD-RSH-CAM band edges of the host in our DFT code (12 atoms): 216 s on 8 vCPUs (Intel Xeon).", "HSE06 single point of a reference in our DFT code, 2 runs (2 atoms): 10 to 41 s each on 8 vCPUs (AMD EPYC).", "r²SCAN single point, with a search for lower states, in our DFT code, 4 runs (96 atoms): 43 to 156 s each on 8 vCPUs (AMD EPYC).", "r²SCAN single point of a reference in our DFT code, 2 runs (2 atoms): 3 to 8 s each on 8 vCPUs (AMD EPYC)."]}